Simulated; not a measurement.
{"formula": "AuGaSe2", "space_group": "P4_2/m", "property": "electronic permittivity and Born charges", "method": {"name": "HSE06 perturbation theory, with the ions held, on the structure from r²SCAN+rVV10", "program": "dft", "known_error": "In our tests of HSE06 on 19 crystals without moments, the electronic permittivity was typically 2% from the measured one, and at worst 35% too low."}, "notes": ["The indices and the reflectance, at normal incidence, hold well below the gap and above the vibrations, and the polarisability is by Clausius and Mossotti's relation. A single permittivity is a mean over directions, and the single index and the reflectance follow from the mean electronic permittivity. The principal indices are listed lowest first, and the birefringence is their spread.", "Tensors have x along a and y in the plane of a and b, and a Born tensor is that of the atom at its site's listed position, with a row for each direction of the field.", "The structure's stability wasn't tested in HSE06.", "The values leave out spin–orbit coupling.", "The remaining notes are on the crystal's structure and ground state.", "The gap in r²SCAN+rVV10 is typically 20 to 30% too narrow, by our tests."], "caution": "The crystal's structure or ground state is in some doubt; see the notes after the results.", "values": {"electronic_permittivity": 5.26, "refractive_index": 2.29, "principal_refractive_indices": [2.233, 2.233, 2.411], "birefringence": 0.178, "reflectance_below_the_gap": 0.154, "electronic_polarisability_Å3_per_formula_unit": 16.0, "electronic_permittivity_tensor": [[4.98, 0, 0], [0, 4.98, 0], [0, 0, 5.81]], "born_charges_e": [{"site": "Au", "mean": 0.21, "tensor": [[0.12, -0.39, 0], [-0.5, 0.48, 0], [0, 0, 0.02]]}, {"site": "Ga", "mean": 2.33, "tensor": [[1.72, -0.43, 0], [0.43, 1.72, 0], [0, 0, 3.54]]}, {"site": "Se", "mean": -1.27, "tensor": [[-0.83, -0.11, 0], [-0.48, -1.2, 0], [0, 0, -1.78]]}]}, "structure": {"cell": {"a": 5.976, "c": 6.378}, "sites": [["Au", "2c", 0, 0.5, 0], ["Ga", "2e", 0, 0, 0.25], ["Se", "4j", 0.252, 0.1824, 0]], "relaxed_in": "r²SCAN+rVV10", "starting_structure": "a calculated one from the Open Quantum Materials Database"}, "ground_state": {"method": "r²SCAN+rVV10", "program": "dft", "energy_above_hull_meV_per_atom": 81, "magnetic_order": "none"}, "notes_on_the_results": {"notes": ["The remaining notes are on the crystal's structure and ground state.", "Learned potentials relaxed some other structures of this formula and put them higher, and DFT didn't calculate them, so one may still be lower."]}, "run_times": {"this_property": ["HSE06 single point (8 atoms, 3×3×3 k-mesh): 8 s on 16 vCPUs (Intel Xeon).", "HSE06 DFPT permittivity and Born charges with their ground state (8 atoms, 3×3×3 k-mesh, further k-points of its own for the field's response): 78 s on 16 vCPUs (Intel Xeon).", "Together these used 23 vCPU-minutes."]}}